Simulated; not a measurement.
{"formula": "KErSnBr6", "space_group": "P312", "property": "effective masses", "method": {"name": "r²SCAN+rVV10 without spin–orbit coupling or phonons, as the bare bands' conductivity masses, averaged over each edge's carriers at 300 K", "program": "Our DFT code and BoltzTraP2 26.3.1"}, "notes": ["A carrier's mass is the harmonic mean over directions.", "The distance to the next band is the least at one k-point, among the states within 0.1 eV of the edge.", "Spin–orbit coupling on its heavy atoms can change the masses markedly.", "Real 4f levels, which are left out, can lie within the gap, and then take the place of a band edge.", "Coordinates of k are in the reciprocal axes of the conventional cell.", "The remaining notes are on the crystal's structure and ground state.", "Er is calculated as trivalent, with its 4f electrons held in the core, so their moment and levels are left out. Its PAW file is pslibrary's, regenerated with an added f projector that was set by agreement with VASP.", "The gap in r²SCAN+rVV10 is usually too narrow, but the 4f levels that are left out, above all Pr's and Tb's, can really lie inside a wide gap, and make the real one narrower still.", "With spin–orbit coupling a gap in r²SCAN+rVV10 is usually too narrow, so it needn't be nearer the real one than the gap without.", "The ground state's values with spin–orbit coupling are our DFT code's without it, plus the changes that VASP finds in r²SCAN, since our DFT code can't add it with our PAW files that hold 4f electrons in the core."], "caution": "Some of these results are doubtful; see the notes after them.", "structure": {"cell": {"a": 7.434, "c": 6.734}, "sites": [["K", "1a", 0, 0, 0], ["Er", "1d", "1/3", "2/3", 0.5], ["Sn", "1f", "2/3", "1/3", 0.5], ["Br", "6l", 0.0203, 0.3749, 0.2613]], "relaxed_in": "r²SCAN+rVV10", "starting_structure": "a calculated one from the Alexandria database"}, "values": {"electron_mass_mₑ": 1.8, "electron_masses_by_direction_mₑ": {"in the ab plane": 1.7, "along c": 2.1}, "electron_density_of_states_mass_mₑ": 3.0, "effective_density_of_conduction_states_at_300_K_per_cm3": 1.3e+20, "conduction_bottom_at": "A", "distance_to_the_next_conduction_band_eV": 0.09, "hole_mass_mₑ": 4.2, "hole_masses_by_direction_mₑ": {"in the ab plane": 5.0, "along c": 3.2}, "hole_density_of_states_mass_mₑ": 6.1, "effective_density_of_valence_states_at_300_K_per_cm3": 3.8e+20, "valence_top_at": "near k = (0.67, −0.33, 0.21)", "distance_to_the_next_valence_band_eV": 1.03}, "ground_state": {"method": "r²SCAN+rVV10", "program": "our DFT code", "energy_above_hull_meV_per_atom": 25, "magnetic_order_without_4f_moments": "none"}, "notes_on_the_results": {"notes": ["The conduction band comes within 0.02 eV of its bottom at a point near k = (0.67, −0.33, 0.21) too.", "The remaining notes are on the crystal's structure and ground state.", "The ground state's band edges weren't searched for again with spin–orbit coupling, so its gap with that may be too wide."], "on_the_method": {"known_error": "We have no test on bands as narrow as its holes', whose masses depend strongly on the functional, and whose real carriers often hop as small polarons."}}, "run_times": {"this_property": ["Our DFT code, r²SCAN+rVV10 single point with band energies, 2 runs (9 atoms, 36 k-points): 9 s (bands at 1 k-point) and 17 s (bands at 33 k-points) on 4 vCPUs (Intel Xeon).", "Our DFT code, r²SCAN+rVV10 single point with band energies, 4 runs (9 atoms, 36 k-points): from 11 s (bands at 61 k-points) to 30 s (bands at 320 k-points) on 16 vCPUs (Intel Xeon), summing to 80 s.", "BoltzTraP2, band interpolation and Boltzmann transport (9 atoms, 5 bands, 246 irreducible k-points): 3 s on 4 vCPUs (AMD EPYC).", "Together these used 23 vCPU-minutes."]}}